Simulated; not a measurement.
{"formula": "YPt4Zn8", "space_group": "I4/mmm", "property": "Bader charges", "method": {"name": "r²SCAN, with Bader's analysis of the density", "program": "our DFT code", "known_error": "In our tests on over 100 crystals, our DFT code's and VASP's mean charges of an element differed by 0.01 e in the median, and by about 0.3 e at most, in perchlorates, where our DFT code's match a calculation with all the electrons."}, "notes": ["A Bader charge is not an oxidation state: in a salt it's usually smaller, and in an alloy it also counts how the atoms share the space.", "Our own script averages the atoms' charges, and gives any maximum of the density on a bond between two like atoms of a non-metal or metalloid to those atoms.", "Electrons between the atoms, as in an electride, count as an atom's unless the density has a maximum there.", "The values leave out spin–orbit coupling."], "structure": {"cell": {"a": 8.673, "c": 5.453}, "sites": [["Y", "2a", 0, 0, 0], ["Pt", "8f", 0.25, 0.25, 0.25], ["Zn", "8i", 0.3484, 0, 0], ["Zn", "8j", 0.2833, 0.5, 0]], "relaxed_in": "r²SCAN", "starting_structure": "a calculated one from the Alexandria database"}, "values": {"mean_charges_e": {"Y": 1.79, "Pt": -1.06, "Zn": 0.31}, "mean_basin_volumes_Å3": {"Y": 15.5, "Pt": 20.6, "Zn": 13.4}}, "ground_state": {"method": "r²SCAN", "program": "our DFT code", "energy_above_hull_meV_per_atom": 52, "magnetic_order": "none"}, "run_times": {"this_property": ["Our DFT code, r²SCAN single point with Bader charges (13 atoms, 500 k-points): 85 s on 4 vCPUs (Intel Xeon)."]}}